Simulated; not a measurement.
{"formula": "RbBiGeS4", "space_group": "P2_1/c", "property": "relaxed structure and ground state", "method": {"name": "RPBE", "program": "dft", "in_general": "The crystal is relaxed with density functional theory in a plane-wave PAW code, using RPBE, a GGA functional, with spin. DFT starts from a learned potential's guess (PET-MAD or PET-OMat) where that lies near the starting structure, and from the starting structure too where the guess goes far. A few collinear magnetic orders are tried wherever a moment survives, and the relaxation keeps the starting symmetry unless such an order lowers it. All this is at 0 K, for perfectly ordered crystals, without zero-point energy, spin–orbit coupling, a Hubbard U or long-range dispersion forces.", "caveats": ["Spin–orbit coupling, which is left out, may narrow this gap. In our tests on 266 insulators with bismuth, pooled over methods from PBE and r²SCAN to hybrids and G₀W₀, it took 0.45 eV off the gap in the median, and up to 1.7."]}, "values": {"volume_Å3_per_atom": 33.86, "density_g_per_cm3": 3.47, "formation_energy_eV_per_atom": -0.62, "band_gap_eV": 2.45, "least_direct_gap_eV": 2.45, "magnetic_order": "none"}, "structure": {"cell": {"a": 6.953, "b": 7.567, "c": 18.785, "beta": 106.41}, "sites": [["Rb", "4e", 0.219, 0.2458, 0.4692], ["Bi", "4e", 0.2548, 0.1235, 0.2235], ["Ge", "4e", 0.2903, 0.749, 0.8403], ["S", "4e", 0.0695, 0.6896, 0.4038], ["S", "4e", 0.115, 0.7004, 0.719], ["S", "4e", 0.5299, 0.4953, 0.1296], ["S", "4e", 0.5034, 0.0137, 0.1469]], "relaxed_in": "RPBE", "starting_structure": "a measured one from the Crystallography Open Database", "before_relaxation": {"space_group": "P2_1/c", "cell": {"a": 6.586, "b": 6.856, "c": 17.981, "beta": 109.07}, "sites": [["Rb", "4e", 0.2097, 0.2431, 0.4646], ["Bi", "4e", 0.2653, 0.1829, 0.2193], ["Ge", "4e", 0.2988, 0.7263, 0.8437], ["S", "4e", 0.087, 0.7398, 0.4152], ["S", "4e", 0.0954, 0.6712, 0.719], ["S", "4e", 0.4796, 0.521, 0.1309], ["S", "4e", 0.4964, 0.0103, 0.1426]]}}, "measured": ["Measured at 153 K: a = 6.586 Å, b = 6.856 Å, c = 17.981 Å and β = 109.07° (Yao et al., Inorganic Chemistry, 2002; COD 4319064). The relaxed volume is 23.6% larger. In the measured cell, the relaxed fractional coordinates put the farthest atom 0.42 Å from its measured place. One Rb atom's 2 nearest Ge in the measured crystal lie at a mean of 3.96 Å, and in the relaxed one the same atoms lie at a mean of 4.38 Å. One Bi atom's 5 nearest S in the measured crystal lie at a mean of 2.82 Å, and in the relaxed one the same atoms lie at a mean of 2.88 Å. Either the calculation or the measurement may be at fault, since published coordinates are often much less sure than the cell."], "notes_on_the_results": {"notes": ["Relaxed RbBiGeS₄: space group P2_1/c, 28 atoms in the primitive cell, 33.86 Å³ per atom, 3.47 g/cm³", "Neighbours: Rb has 7 S at 3.45 to 3.87 Å [1 more S at 4.42 Å]. Bi has 5 S (4 at 2.63 to 2.91 and 1 at 3.34 Å) [1 more S at 3.89 Å]. Ge has 4 S at 2.21 to 2.29 Å [GeS₄ tetrahedron, angles 103 to 117°]. S1, S3 and S4 have 1 Ge at 2.21 to 2.27 Å, 1 Bi at 2.67 to 2.91 Å (Ge–S–Bi 86 to 101°) and 2 Rb at 3.45 to 3.87 Å. S2 has 1 Ge at 2.29 Å, 2 Bi at 2.63 and 3.34 Å and 1 Rb at 3.66 Å. The shortest Bi–Ge distance is 3.54 Å.", "DFT ends in this structure from a learned potential's guess, which lay near the starting structure.", "Formation energy: −0.620 eV per atom, from bcc Rb (space group Im-3m), rhombohedral Bi (space group R-3m), Ge (space group Fd-3m) and orthorhombic S₈ (space group Fddd).", "Magnetism: no moments survive from a start with parallel spins.", "Band gap (RPBE): 2.45 eV, direct, at the zone-boundary point k = (0.5, 0, 0). The valence bands are as high at a point near k = (0.43, 0.12, −0.81), to within 0.01 eV. Spin–orbit coupling, which is left out, may narrow this gap. In our tests on 266 insulators with bismuth, pooled over methods from PBE and r²SCAN to hybrids and G₀W₀, it took 0.45 eV off the gap in the median, and up to 1.7. Here k is in the reciprocal axes of the conventional cell."]}, "run_times": {"this_calculation": ["RPBE single point (28 atoms, 12 k-points, spin-polarised): 28 s on 4 vCPUs (AMD EPYC).", "RPBE single point (28 atoms, 50 k-points): 15 s on 16 vCPUs (AMD EPYC).", "RPBE relaxation, 2 runs (28 atoms, 12 k-points): 14 s (2 steps) and 25 s (12 steps) on 16 vCPUs.", "RPBE single point with band energies, 3 runs (28 atoms, 12 k-points): from 10 s (bands at 30 k-points) to 26 s (bands at 17 k-points) on 16 vCPUs (AMD EPYC), summing to 60 s.", "Together these used 32 vCPU-minutes."]}}